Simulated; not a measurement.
{"formula": "Ca3AgP", "space_group": "Pnma", "property": "band gap", "method": {"name": "HSE06, without phonons or spin–orbit coupling", "program": "dft", "known_error": "In our tests HSE06 closed several narrow gaps, of up to 0.3 eV, and an optical one of 0.75 eV. A zero can also be false where the real crystal has a lower symmetry."}, "structure": {"cell": {"a": 7.532, "b": 4.385, "c": 16.579}, "sites": [["Ca", "4c", 0.0131, 0.25, 0.0988], ["Ca", "4c", 0.171, 0.25, 0.7136], ["Ca", "4c", 0.368, 0.25, 0.9439], ["Ag", "4c", 0.1304, 0.25, 0.3008], ["P", "4c", 0.2636, 0.25, 0.5409]], "relaxed_in": "r²SCAN+rVV10", "starting_structure": "a calculated one from the Open Quantum Materials Database"}, "values": {"band_gap_eV": 0.0}, "ground_state": {"method": "r²SCAN+rVV10", "program": "dft", "energy_above_hull_meV_per_atom": 71, "band_gap_eV": 0.0, "magnetic_order": "none"}, "run_times": {"this_property": ["HSE06 single point with band energies (20 atoms, 30 k-points, bands at 17 k-points): 58 s on 32 vCPUs (Intel Xeon)."]}}